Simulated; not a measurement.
{"formula": "Ca2Au3In5", "space_group": "Cmc2_1", "property": "Mössbauer parameters", "of": {"nucleus": "197Au"}, "method": {"name": "r²SCAN", "program": "dft", "known_error": "Those of linear gold(I) were 11 to 38% too small, and those of square-planar gold(III) up to 1.9 mm/s off, most of all where the measured one is near zero."}, "notes": ["Spin–orbit coupling is left out, which can move the gradients at and beside Au and In. In our tests it moved some heavy elements' by next to nothing, and Bi's in Bi₂Se₃ by over half.", "The line was fitted to shifts from −1.47 to +2.45 mm/s, so one outside that range may be further off."], "caution": "Some of these results are doubtful; see the notes after them.", "structure": {"cell": {"a": 4.584, "b": 27.099, "c": 7.482}, "sites": [["Ca", "4a", 0, 0.0202, 0], ["Ca", "4a", 0, 0.3235, 0.0708], ["Au", "4a", 0, 0.11, 0.7533], ["Au", "4a", 0, 0.2735, 0.574], ["Au", "4a", 0, 0.4553, 0.7853], ["In", "4a", 0, 0.0997, 0.3652], ["In", "4a", 0, 0.2063, 0.2779], ["In", "4a", 0, 0.2074, 0.867], ["In", "4a", 0, 0.3781, 0.5186], ["In", "4a", 0, 0.4464, 0.1705]], "relaxed_in": "r²SCAN", "starting_structure": "a calculated one from the Alexandria database"}, "values": {"sites": {"Au1": {"isomer_shift_mm_per_s": null, "quadrupole_splitting_mm_per_s": 2.07, "Vzz_1e21_V_per_m2": 19.5, "asymmetry": 0.12, "Vzz_axis": "at 89° to its shortest bond (to In)"}, "Au2": {"isomer_shift_mm_per_s": null, "quadrupole_splitting_mm_per_s": -0.67, "Vzz_1e21_V_per_m2": -6.33, "asymmetry": 0.08, "Vzz_axis": "along a"}, "Au3": {"isomer_shift_mm_per_s": null, "quadrupole_splitting_mm_per_s": 1.0, "Vzz_1e21_V_per_m2": 8.81, "asymmetry": 0.67, "Vzz_axis": "at 83° to its shortest bond (to In)"}}}, "ground_state": {"method": "r²SCAN", "program": "dft", "energy_above_hull_meV_per_atom": 0, "magnetic_order": "none"}, "notes_on_the_results": {"notes": ["The parameters are for atoms at rest. Velocities are for the γ ray of 77.3 keV. The splitting has the sign of eQVzz, for the ground level's tabulated quadrupole moment Q of +547 mb (Stone, IAEA, INDC(NDS)-0833, 2021). A site's number counts its element's sites in the structure's order.", "At Au1 the isomer shift comes out as +4.27 mm/s.", "At Au2 the isomer shift comes out as +3.31 mm/s.", "At Au3 the isomer shift comes out as +3.87 mm/s.", "At Au3, a coarser mesh of k-points changes the quadrupole splitting by 0.05 mm/s.", "By Löwdin's projections in the DFT code, Au1's d orbitals hold 9.63 electrons, and dxy + dx²−y² − (dxz + dyz)/2 − dz² is −0.02, with z along the axis of Vzz; Au2's d orbitals hold 9.60 electrons, and dxy + dx²−y² − (dxz + dyz)/2 − dz² is +0.03, with z along the axis of Vzz; Au3's d orbitals hold 9.63 electrons, and dxy + dx²−y² − (dxz + dyz)/2 − dz² is 0.00, with z along the axis of Vzz. These counts move charge from anions to cations, so they compare only between sites with like neighbours, and to about 0.03 electron. A positive imbalance makes Vzz more positive, but uneven p orbitals, which aren't counted, often outweigh it.", "The isomer shift is against a source in Pt, from the density at the nucleus by a straight line that is fitted to the measured shifts of 12 sites. It misses those by nearly a fifth of their range, so the shift isn't given as a value."]}, "run_times": {"this_property": ["r²SCAN single point with electric field gradients (20 atoms, 450 k-points): 1.9 min on 16 vCPUs (Intel Xeon).", "r²SCAN single point with electric field gradients on a coarser k-mesh as a check (20 atoms, 288 k-points): 1.8 min on 4 vCPUs (Intel Xeon).", "r²SCAN single point (20 atoms, 288 k-points): 81 s on 16 vCPUs (Intel Xeon).", "Together these used 60 vCPU-minutes."]}}